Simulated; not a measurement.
{"formula": "Sc2(SeO3)3", "space_group": "P6_3/m", "property": "point defect", "of": {"defect": "Sc vacancy"}, "method": {"name": "r²SCAN supercell at one k-point, searched from several starting structures in PBEsol, corrected for its size, and set against HSE06's band edges", "program": "VASP 6.6.1, with our DFT code for the band edges and the permittivity, and pydefect 0.10.1 for the correction"}, "notes": ["Charges from +3 to −3 were calculated, in a supercell of 84 atoms whose images lie 11.2 Å apart. There, at one mean-value k-point, away from Γ, VASP relaxed 50 defect structures with PBEsol, and then, with r²SCAN, the best at each charge that the defect held. A relaxation stops, often at its first step in the second functional, once it is predicted to gain under 4 meV more in the first or 8 meV in the second, and that gain is counted. One that runs out of steps may have up to 50 meV left. The size correction (after Kumagai and Oba) uses a static permittivity of 7.5 to 9.1 by axis.", "Only the nearest neighbours are listed, so longer bonds may be left out.", "The remaining notes are on the crystal's structure and ground state.", "The gap in r²SCAN is typically 20 to 30% too narrow, by our tests."], "caution": "Some of these results are doubtful; see the notes after them.", "structure": {"cell": {"a": 8.187, "c": 7.671}, "sites": [["Sc", "4f", "1/3", "2/3", 0.0449], ["Se", "6h", 0.3018, 0.0319, 0.25], ["O", "6h", 0.1275, 0.509, 0.25], ["O", "12i", 0.1678, 0.7489, 0.5783]], "relaxed_in": "r²SCAN", "starting_structure": "a measured one from the Crystallography Open Database"}, "values": {"stable_charges": null, "transition_levels": null, "formation_energy_with_fermi_level_at_valence_band_top_eV": null, "formation_energy_with_fermi_level_in_mid_gap_eV": null}, "ground_state": {"method": "r²SCAN", "program": "our DFT code", "energy_above_hull_meV_per_atom": 0, "magnetic_order": "none"}, "notes_on_the_results": {"notes": ["The band edges are HSE06's, by our DFT code, 5.7 eV apart. Aligned by the mean electrostatic potential, HSE06's valence-band top lies 0.63 eV below r²SCAN's, and its conduction-band bottom 0.58 eV above r²SCAN's, whose gap is 4.50 eV with the supercell's settings. Unless it is said below, a deep level stays put while those edges move, so its depth changes by that edge's shift.", "The defect's levels aren't settled, since at a charge of +1 a run didn't finish or didn't settle.", "The study goes on without counting those runs of the defect, so none of the numbers below is settled. As the Fermi level rises through the gap, the defect's charge goes from +2 to +1, then −1, then −2, then −3. (+2/+1) lies 1.03 eV above the valence-band top and 4.68 eV below the conduction-band bottom. (+1/−1) isn't settled: at a charge of 0, its hole might trap itself in so polar a crystal, and no distortion that would trap it was calculated. Whatever that state's energy, the charges +1 and −1 cross 1.70 eV above the valence-band top and 4.01 eV below the conduction-band bottom, so the acceptor level is at least that deep. The charge of +1 may not be stable at all, since the state at a charge of 0 may lie lower. (−1/−2) isn't settled: it comes out 2.32 eV above the valence-band top and 3.39 eV below the conduction-band bottom, but would move towards the trapped hole's level by as much as that one is too deep. The crossing (−1/−3) doesn't depend on that, and lies 2.59 eV above the valence-band top. (−2/−3) lies 2.86 eV above the valence-band top and 2.85 eV below the conduction-band bottom: its hole traps itself on and around one O (one with 1 Se neighbour). That comes from the closed shell's own orbital, counted from the band edge, which avoids the self-interaction that spreads such a carrier. This level moves with that edge, so HSE06's shift is no part of its depth.", "At a charge of −3, one O atom nearby moves 1.2 Å away from the site, and then has 1 Se at 1.63 Å, while 2 other O atoms move 1.1 to 1.2 Å away from the site. At a charge of −1, one O atom nearby moves 2.0 Å, and then has 1 O at 1.44 Å. At a charge of +1, one O atom nearby moves 2.9 Å away from the site, and then has 1 Se at 1.60 Å, while one other O atom moves 2.1 Å, and two O have formed a bond of 1.45 Å. At a charge of +2, with one unpaired electron and 92% of the atoms' spin on two O, one O atom nearby moves 1.7 Å, and then has 1 O at 1.23 Å, while 2 other O atoms move 1.0 to 1.2 Å. At a charge of −2 the defect has the trapped hole. 38% of its orbital is on one O, with 26% on one Se and 28% in all on two more O nearby. The first O's bond to Se, of 1.63 Å, hardly changes.", "Formation energy, not settled: 2.98 eV with the Fermi level in mid-gap (1.94 eV at the valence-band top and −5.58 eV at the conduction-band bottom), under the conditions of growth that favour the defect most, with a chemical potential, counted from the element at 0 K, of −8.62 eV for Sc, in equilibrium with O₂ gas at 1000 K and 1 bar and elemental Se. Under the conditions that favour it least, it costs 0.81 eV more. Where the energy is below zero, the defect would form until it had moved the Fermi level.", "At a charge of −2 the defect can capture an electron from the conduction-band bottom, which frees 2.85 eV. Its luminescence isn't settled, since its levels aren't, so these numbers are only for information. The atoms then move, by 3.4 amu^½ Å in mass-weighted distance, and give 1.09 eV to phonons, so the emission peaks at 1.76 eV. Of that relaxation, 0.28 eV is the correction for the cell's size, mostly for the ions' polarisation beyond it. The motion and its forces are only those within the cell. By the forces that set off that motion, the phonons' mean energy is 71 meV, and so the Huang–Rhys factor is 15. That makes the band 0.66 eV wide at half its height in the cold, and 0.70 eV at 300 K. The two states' parabolas cross 0.71 eV up, which is the classical barrier to capture without light. Any error in HSE06's gap passes into these energies.", "At a charge of +3 and +1 at least one starting structure didn't settle, or rearranged the whole cell, and is left out. At a charge of −1 or above, the vacancy's holes can bond the anions around it in many ways. So further starting structures brought those anions together, or moved one towards the empty site. The most promising new structures, if any, were also relaxed in r²SCAN, and count where it finds them clearly lower. A still lower one isn't ruled out.", "These further numbers aren't settled. A state at a charge of 0 isn't counted, since this method can't put a further, loosely held hole on the same footing as the trapped first one. If it is counted, then by r²SCAN's own states, at +3, +2, +1, 0, −1, −2 and −3, without the trapped one, the metastable (0/−1) lies 1.49 eV above the valence-band top."], "on_the_method": {"known_error": "This sort of defect wasn't checked systematically, but donors' levels deeper than 0.1 eV were 0.4 eV from measured ones on average, and anion vacancies' 0.6 eV; formation energies were 0.5 eV off for Schottky and Frenkel pairs, nearly all in halides, and a like calculation of neutral oxygen vacancies was 0.8 eV off."}}, "run_times": {"this_property": ["Our DFT code, r²SCAN single point (28 atoms, 3×3×3 k-mesh): 9 s on 4 vCPUs (Intel Xeon 6975P-C).", "Our DFT code, HSE06 single point with band energies (28 atoms, 3×3×3 k-mesh, bands at 1 k-point): 2.0 min on 16 vCPUs (Intel Xeon).", "Our DFT code, r²SCAN single point with band energies (28 atoms, 4×4×4 k-mesh, bands at 4 k-points): 30 s on 4 vCPUs (Intel Xeon).", "Our DFT code, r²SCAN DFPT Γ-point phonons, permittivity and Born charges with their ground state (28 atoms, 3×3×3 k-mesh, further k-points of its own for the field's response): 78 s on 16 vCPUs (AMD EPYC).", "pydefect, finite-size charge corrections, 61 runs: 1 to 4 s each on 4 vCPUs, summing to 2.5 min.", "Its runs, timed or not, include those on the perfect crystal, and any on an element, but not those behind its hull of competing phases."]}}